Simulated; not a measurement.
{"formula": "RbCuCrF6", "space_group": "C2", "property": "orbital make-up of the electronic states", "method": {"name": "r²SCAN+U (U = 3 eV on Cu and 1 eV on Cr), with Löwdin's projections of the states", "program": "our DFT code", "known_error": "In our tests on eleven compounds of Cr to Ni, VASP's U, which acts on other orbitals than our DFT code's, gave the d states 1 to 9 points more of the valence edge, in one made the lowest empty state another band's, and moved the d states' centre up by up to 0.4 eV and the anion's p down by up to 0.6 in the five where those were compared, while another choice of orbitals often changes a share by 10 to 60% of itself."}, "notes": ["Our DFT code projects the states on free atoms' orbitals, made orthogonal by Löwdin's method, and our own script averages over energy, so counts and shares are approximate.", "A shell's centre is the mean energy of the middle 80% of its filled states, over all its element's atoms, and its marks are the means around their 10% and 90% points. Its count includes its share of the bonds, so a formally empty shell has one too.", "What a shell has below the lowest energy that is counted, as in the 2s bands of N, O and F, is left out, so its count can be short.", "Energies are from the valence-band top, and states are counted down to −12 eV, or −17 for Rb 4p. A shell may have gaps between its marks, so its centre is a mean and needn't be a level. Weight in a distant band can pull a mark far out, and the centre too.", "The U lowers the filled states of the shell that it acts on and raises the empty ones, so these figures depend on its size.", "The shares of the highest filled and the lowest empty state are means over any states that are degenerate with them. Those within 0.3 eV can differ, since a flatter band nearby can outweigh that state.", "The rest of the states lies in shells that aren't named, such as most elements' outer s, or in no orbital, as between the atoms. Most metals' empty p shells aren't projected on, so their neighbours' counts and shares take in part of that weight.", "These states are calculated without spin–orbit coupling, which would split Rb 4p.", "The remaining notes are on the crystal's structure and ground state.", "The crystal's structure is within 0.1 Å of space group Imm2.", "In our tests on five chlorides and bromides, the gap in r²SCAN with a U was up to 1.5 eV too narrow. We have tested no fluoride, whose gap may be several eV too narrow.", "r²SCAN+U can choose the wrong magnetic order, or give one to a crystal that really has none."], "caution": "The crystal's structure or ground state is in some doubt; see the notes after the results.", "structure": {"cell": {"a": 10.084, "b": 10.533, "c": 6.972, "beta": 133.32}, "sites": [["Rb", "2a", 0, 0, 0], ["Rb", "2b", 0, 0.2652, 0.5], ["Cu", "4c", 0.0001, 0.6641, 0.2524], ["Cr", "4c", 0.2494, 0.9177, 0.749], ["F", "2a", 0, 0.3649, 0], ["F", "2a", 0, 0.728, 0], ["F", "2b", 0, 0.595, 0.5], ["F", "2b", 0, 0.9742, 0.5], ["F", "4c", 0.2034, 0.7955, 0.8981], ["F", "4c", 0.2068, 0.7994, 0.5067], ["F", "4c", 0.2122, 0.5429, 0.405], ["F", "4c", 0.2147, 0.5393, 0.018]], "relaxed_in": "r²SCAN+U (U = 3 eV on Cu and 1 eV on Cr)", "starting_structure": "a calculated one from the Materials Project"}, "values": {"filled_shells": {"Rb 4p": {"electrons_per_atom": 6.0, "centre_eV": -9.14, "lower_mark_eV": -9.2, "upper_mark_eV": -9.0}, "Cu 3d": {"electrons_per_atom": 9.1, "centre_eV": -3.44, "lower_mark_eV": -5.8, "upper_mark_eV": -1.4}, "Cr 3d": {"electrons_per_atom": 3.9, "centre_eV": -2.18, "lower_mark_eV": -5.5, "upper_mark_eV": -0.1}, "F 2p": {"electrons_per_atom": 5.7, "centre_eV": -3.8, "lower_mark_eV": -5.6, "upper_mark_eV": -2.1}}, "shares_within_0.3_eV_of_the_valence_band_top_percent": {"Cr 3d": 62, "F 2p": 29, "Cu 3d": 5, "the rest": 4}, "shares_within_0.3_eV_of_the_conduction_band_bottom_percent": {"Cu 3d": 80, "F 2p": 13, "Cr 3d": 2, "the rest": 4}, "shares_of_the_highest_filled_state_percent": {"Cr 3d": 54, "F 2p": 32, "Cu 3d": 10, "the rest": 4}, "shares_of_the_lowest_empty_state_percent": {"Cu 3d": 80, "F 2p": 13, "Cr 3d": 3, "the rest": 4}}, "ground_state": {"method": "r²SCAN+U", "program": "our DFT code", "energy_above_hull_meV_per_atom": 16, "magnetic_order": "antiferromagnetic"}, "notes_on_the_results": {"notes": ["The highest energy at which Rb 4p holds most of the states is −9.01 eV, and the next band begins 1.65 eV above that.", "The remaining notes are on the crystal's structure and ground state.", "The crystal's relaxation began in space group Imma with 18 atoms in the primitive cell, and didn't keep that symmetry.", "The crystal lies 16 meV per atom above another structure of this formula, one built by analogy with a form of KCuCrF₆, in space group Pnma.", "The electrons with a U may settle in several states, and this is the lowest that a search found in this cell."]}, "run_times": {"this_property": ["Our DFT code, r²SCAN+U single point with density of states (36 atoms, 48 k-points, 384-point k-mesh for the density of states, spin-polarised): 17 min on 16 vCPUs (Intel Xeon)."]}}